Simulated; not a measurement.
{"formula": "LaTe2", "space_group": "Pma2", "property": "orbital make-up of the electronic states", "method": {"name": "r²SCAN+rVV10, with Löwdin's projections of the states", "program": "our DFT code", "known_error": "In our tests on 61 crystals, our DFT code and VASP agreed within 0.05 eV on a centre and 1 point on a share nine times in ten, but another choice of orbitals often changes a share by 10 to 60% of itself, and typically moves a centre by 0.1 eV, or by 0.3 for an early metal's d and 0.7 for a metal's p."}, "notes": ["Our DFT code projects the states on free atoms' orbitals, made orthogonal by Löwdin's method, and our own script averages over energy, so counts and shares are approximate.", "A shell's centre is the mean energy of the middle 80% of its filled states, over all its element's atoms, and its marks are the means around their 10% and 90% points. Its count includes its share of the bonds, so a formally empty shell has one too.", "Energies are from the Fermi level, and states are counted down to −12 eV, or −17 for La 5d, Te 5s and Te 5p. A shell may have gaps between its marks, so its centre is a mean and needn't be a level. Weight in a distant band can pull a mark far out, and the centre too.", "Densities of states are of both spins, and are converged to about 5%, except beside narrow peaks and in dips. Those at the Fermi level are averaged over about 0.1 eV, so beside a steep edge they take in its tail.", "The rest of the states lies in shells that aren't named, such as most elements' outer s, or in no orbital, as between the atoms. Most metals' empty p shells aren't projected on, so their neighbours' counts and shares take in part of that weight.", "The d shell of La is wide enough to take in part of the neighbours' states, so its weight in the filled states and at the Fermi level can be too high.", "The f shell of La is empty in the free atom, so its count is mixed in from other states, and its weight in the filled states and at the Fermi level depends much on the projection.", "These states are calculated without spin–orbit coupling, which would split Te 5p.", "The remaining notes are on the crystal's structure and ground state.", "A measured crystal that otherwise matches it is reported with a distortion to a lower symmetry, which the calculated one lacks."], "caution": "The crystal's structure or ground state is in some doubt; see the notes after the results.", "structure": {"cell": {"a": 9.173, "b": 4.559, "c": 9.192}, "sites": [["La", "2a", 0, 0, 0], ["La", "2c", 0.25, 0.4763, 0.4528], ["Te", "2a", 0, 0, 0.36], ["Te", "2b", 0, 0.5, 0.7276], ["Te", "2c", 0.25, 0.494, 0.093], ["Te", "2c", 0.25, 0.9426, 0.7262]], "relaxed_in": "r²SCAN+rVV10", "starting_structure": "a calculated one from the Materials Project"}, "values": {"filled_shells": {"La 5d": {"electrons_per_atom": 1.9, "centre_eV": null, "lower_mark_eV": null, "upper_mark_eV": -1.9}, "La 4f": {"electrons_per_atom": 0.2, "centre_eV": -2.09, "lower_mark_eV": -4.6, "upper_mark_eV": -0.9}, "Te 5s": {"electrons_per_atom": 1.7, "centre_eV": -11.39, "lower_mark_eV": -12.8, "upper_mark_eV": -9.4}, "Te 5p": {"electrons_per_atom": 4.3, "centre_eV": -3.05, "lower_mark_eV": -5.0, "upper_mark_eV": -1.5}}, "states_at_the_fermi_level_per_eV_per_atom": 0.093, "mean_states_per_eV_per_atom_in_ranges_from_the_fermi_level": {"−1.5 to 0 eV": 0.24, "−0.3 to 0 eV": 0.059, "0 to 0.3 eV": 0.13, "0 to 1.5 eV": 0.62}, "shares_at_the_fermi_level_percent": {"Te 5p": 54, "La 5d": 31, "La 4f": 7, "Te 5s": 4, "the rest": 4}, "states_at_the_fermi_level_per_eV_per_atom_of_its_element": {"La 5d": 0.086, "La 4f": 0.021, "Te 5s": 0.005, "Te 5p": 0.075}}, "ground_state": {"method": "r²SCAN+rVV10", "program": "our DFT code", "energy_above_hull_meV_per_atom": 0, "magnetic_order": "none"}, "notes_on_the_results": {"notes": ["Part of La 5d lies far down, among the s bands, which pull its lower mark down to −10.1 eV, and can pull its centre too, which comes out at −3.62 eV, so neither is given as a value.", "Within 1.5 eV of the Fermi level the density of states, per eV and atom and averaged over about 0.1 eV, is highest (4.25) at the upper end of that range. Within 1.5 eV of the Fermi level it is lowest (0.052) at −0.05 eV.", "The remaining notes are on the crystal's structure and ground state.", "The ground state's bands, in r²SCAN+rVV10, touch or overlap only slightly, and that functional can close a real gap."]}, "run_times": {"this_property": ["Our DFT code, r²SCAN+rVV10 single point with density of states (12 atoms, 112 k-points, 735-point k-mesh for the density of states): 78 s on 16 vCPUs (AMD EPYC)."]}}